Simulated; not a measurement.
{"title": "an adsorbed WOF₃ taking F from the terrace, and leaving as WOF₄, on W(110) with 1 F on the cell's terrace", "sort": "a metal adatom's uptake of a ligand, and its desorption", "process": "chemical etching, by neutral molecules or atoms in a vacuum, with no ions, light or solvent", "equation": "*WOF₃ + *F → WOF₄(g)", "notation": "A star marks an atom or group that is bound to the metal, and (g) one molecule in the gas. The adatom is written with every ligand that touches it, whether or not that also touches the terrace.", "surface": "W(110), with one W adatom as *WOF₃, and 1 further F on the terrace in each cell (0.9 per nm²). A learned potential relaxed 240 arrangements, and DFT 3 of the lowest that have just those ligands on the adatom, a further F near it and a whole terrace. The lowest that kept those ligands and the terrace in DFT began the search for paths. But the energies count from a form that r²SCAN+rVV10 puts about 0.15 eV lower. It came from a later check, which compared the minima that DFT had already met with any new ones that a learned potential proposed and DFT relaxed, with the further F at any distance. Another may be lower still.", "series": [{"series": "A metal's adatom takes a ligand from the terrace and desorbs (the element that it takes: F; the atoms of that element that it already has: 3; its other ligands, which are O atoms: 1; the atoms of that element on the cell's terrace: 1)", "what_changes": "the metal and its face", "here": "W on W(110)"}, {"series": "A metal's adatom takes a ligand from the terrace and desorbs (the metal and its face: W on W(110); the atoms of that element that it already has: 3; its other ligands, which are O atoms: 1; the atoms of that element on the cell's terrace: 1)", "what_changes": "the element that it takes", "here": "F"}, {"series": "A metal's adatom takes a ligand from the terrace and desorbs (the metal and its face: W on W(110); the element that it takes: F; its other ligands, which are O atoms: 1; the atoms of that element on the cell's terrace: 1)", "what_changes": "the atoms of that element that it already has", "here": 3}, {"series": "A metal's adatom takes a ligand from the terrace and desorbs (the metal and its face: W on W(110); the element that it takes: F; the atoms of that element that it already has: 3; the atoms of that element on the cell's terrace: 1)", "what_changes": "its other ligands, which are O atoms", "here": 1}, {"series": "A metal's adatom takes a ligand from the terrace and desorbs (the metal and its face: W on W(110); the element that it takes: F; the atoms of that element that it already has: 3; its other ligands, which are O atoms: 1)", "what_changes": "the atoms of that element on the cell's terrace", "here": 1}], "method": {"slab": "The slab was cut from the bulk crystal, with 4 atomic layers. The lowest 2 are held at the bulk's places. For this record DFT relaxed all but the 32 held atoms of the slab's 70 (W₆₅OF₄), in a periodic cell of 10.95 by 10.95 Å at 109° (1.13 nm²) that is 22.5 Å high.", "dft": "Plane-wave PAW DFT, with a cutoff of 570 eV (around which the plane waves fade out), a 3×3 mesh of k-points centred on Γ, Gaussian smearing of 0.2 eV and a dipole correction. Each gas is one molecule in a box, at the same cutoff. Structures were converged on r²SCAN+rVV10's own forces, to 0.03 eV/Å unless a doubt says otherwise, by our optimiser, in which a learned potential only chooses the next point. Each energy is then a single point with a search for lower electronic states, magnetic ones included. The values in rev-vdW-DF2 and RPBE are such single points on r²SCAN+rVV10's structures, and not those methods' own minima or saddles. RPBE has no dispersion term, so can put a state that dispersion binds, as it does a large adsorbed molecule, far too high.", "search": "Paths were searched with the potential PET-MAD (PET-MAD-S 1.6, learned from r²SCAN without spin), with D3(BJ) added. From 2 choices of reacting atoms it relaxed 100 poses with the bonds half made, tried to climb from 8 of them to saddles, and drove the bonds from 10 other starts, and found 7 paths, repeats included. The choices were of these sorts: with F pulled along the terrace; with F pulled off the terrace. 5 of the lowest paths were then tried in DFT. The record gives the lowest, preferring those without side reactions. Each saddle has a negative curvature in DFT, and was followed down on both sides. A lower path, or another reaction altogether, may exist. Beside those counts, a second search from 26 new starts, with another learned potential, offered DFT two further paths. A further search with the first potential set a terrace's F down all around the group, and pulled it in from 8 places where it came to rest. DFT found no sound and clearly lower path from those. The path leaves out a move of over 1 Å on the terrace. So a learned potential tried 260 hops, turns and uptakes, in search of a whole route, with any minima that the terrace's symmetry or an exchange of like atoms relates taken as one. DFT sized 1 route, by a few steps of relaxation at new minima, and across the proposed modes of new saddles.", "zero_point_terms": "They are harmonic, from the vibrations of 9 atoms at and around the reacting bonds, with all the others held.", "warnings": "The optimiser's points go through the program's interface for dynamics, which can warn of a trajectory's energy whenever the search jumps to an unrelated structure. A real change of electronic state at a given structure shows against its single point, and is then listed as a doubt."}, "known_errors": ["This sort of step hasn't been checked against measurements. In a related check of 14 measured bonds of H, O, Cl and I atoms to metals, r²SCAN+rVV10 overbound by a mean 12% (28% in the four with a halogen), where RPBE erred by 5%.", "In 25 such steps whose site and path were searched again, from other seeds and harder, the barrier moved by a mean 0.09 eV (16%). It fell by 0.1 to 0.2 eV in four, and rose by 0.1 to 0.5 eV in six. ", "Energies are electronic ones, extrapolated to no smearing, with no zero-point, thermal or entropy terms and no spin–orbit coupling. They hold for this slab and coverage, and the slab's size wasn't varied for this case.", "The adatom stands for one that a step edge, an ion or earlier etching has supplied, and the cost of making it isn't included. Real metals often etch through a thicker reacted layer, or as dimers and trimers, which weren't calculated."], "reacting_bonds": {"mechanism_searched": "The adatom binds one more F, which may also stay bound to the terrace. The path ends at the adsorbed WOF₄, if that has a minimum, and the desorption is then given only as an energy.", "bonds_to_form": ["W65–F70"], "bonds_free_to_break_or_stay": ["W60–F70"]}, "outcome": "One saddle was found on the path. The step's largest rise is from the surface before the step to the products apart. The barrier counts from before a move of 4.7 Å to the path's start, whose own saddle wasn't located. At the path's end the new ligand is on 1 terrace atom.", "values": [{"quantity": "barrier", "definition": "The energy of the saddle less that of the surface before the step. The path itself starts 0.21 eV above the latter, and no saddle between those two was converged.", "eV": {"r²SCAN+rVV10": 1.03, "rev-vdW-DF2": 0.97, "RPBE": 1.01}, "agreement": "The slab's 2 methods with dispersion span 0.06 eV, or 6% of r²SCAN+rVV10's value.", "zero_point_term_to_add_eV": {"r²SCAN+rVV10": 0.0}}, {"quantity": "reverse barrier", "definition": "The energy of the saddle less that of the path's end.", "eV": {"r²SCAN+rVV10": 0.16, "rev-vdW-DF2": 0.17, "RPBE": 0.21}, "agreement": "The slab's 2 methods with dispersion span 0.01 eV, or 6% of r²SCAN+rVV10's value.", "zero_point_term_to_add_eV": {"r²SCAN+rVV10": 0.0}}, {"quantity": "largest rise", "definition": "Each method's own largest rise from one state to a later one, between the reactants and the products, among the states that it calculated. In r²SCAN+rVV10 it's from the surface before the step to the products apart.", "eV": {"r²SCAN+rVV10": 4.22, "rev-vdW-DF2": 3.61, "RPBE": 2.15}, "agreement": "The slab's 2 methods with dispersion span 0.61 eV, or 14% of r²SCAN+rVV10's value.", "zero_point_term_to_add_eV": {"r²SCAN+rVV10": 0.01}}, {"quantity": "reaction energy", "definition": "The energy of the products apart less that of the surface before the step. It's negative where the step releases energy. The surface after was relaxed from this path's end, and may not be in its lowest form.", "eV": {"r²SCAN+rVV10": 4.22, "rev-vdW-DF2": 3.61, "RPBE": 2.15}, "agreement": "The slab's 2 methods with dispersion agree on the sign, and span 0.61 eV, or 14% of r²SCAN+rVV10's value. RPBE, without dispersion, has the same sign as r²SCAN+rVV10.", "zero_point_term_to_add_eV": {"r²SCAN+rVV10": 0.01}}, {"quantity": "reaction energy before anything leaves", "definition": "The energy of the path's end less that of the surface before the step. The path's end may not be the adsorbed product's lowest form.", "eV": {"r²SCAN+rVV10": 0.87, "rev-vdW-DF2": 0.8, "RPBE": 0.8}, "agreement": "The slab's 2 methods with dispersion agree on the sign, and span 0.07 eV, or 8% of r²SCAN+rVV10's value. RPBE, without dispersion, has the same sign as r²SCAN+rVV10.", "zero_point_term_to_add_eV": {"r²SCAN+rVV10": 0.0}}, {"quantity": "desorption energy of what leaves", "definition": "The energy of the products apart less that of the path's end. It includes the surface's relaxation afterwards, and no barrier to it was searched for. The path's end may not be the adsorbed product's lowest form.", "eV": {"r²SCAN+rVV10": 3.34, "rev-vdW-DF2": 2.81, "RPBE": 1.35}, "agreement": "The slab's 2 methods with dispersion agree on the sign, and span 0.53 eV, or 16% of r²SCAN+rVV10's value. RPBE, without dispersion, has the same sign as r²SCAN+rVV10.", "zero_point_term_to_add_eV": {"r²SCAN+rVV10": 0.0}}], "rate_constants": {"about": "log₁₀ of rates in s⁻¹ over one saddle at one site, by harmonic transition-state theory. Each takes its method's energies, and r²SCAN+rVV10's quantum vibrations of the atoms that the zero-point terms cover, with those under 50 cm⁻¹ raised to that. The spread is that of the methods with dispersion. It isn't the whole error, since tunnelling, other paths, anharmonic motion and the other atoms' entropy are left out. None is given where a barrier is too low for the theory, or from a molecule that the method binds by under 3kT. They haven't been checked against measurements, and aren't rates of growth or etching.", "tables": [{"of": "From the surface before the step over the saddle. The products lie above this saddle, so the whole step can be far slower.", "rates": [{"celsius": 25, "log10_per_second": {"r²SCAN+rVV10": -5.4, "rev-vdW-DF2": -4.4, "RPBE": -5.0}, "spread_in_decades": 1.0}, {"celsius": 250, "log10_per_second": {"r²SCAN+rVV10": 2.1, "rev-vdW-DF2": 2.7, "RPBE": 2.3}, "spread_in_decades": 0.6}, {"celsius": 600, "log10_per_second": {"r²SCAN+rVV10": 6.1, "rev-vdW-DF2": 6.5, "RPBE": 6.2}, "spread_in_decades": 0.4}]}, {"of": "Backwards from the path's end over the saddle.", "rates": [{"celsius": 25, "log10_per_second": {"r²SCAN+rVV10": 9.6, "rev-vdW-DF2": 9.4, "RPBE": 8.7}, "spread_in_decades": 0.2}, {"celsius": 250, "log10_per_second": {"r²SCAN+rVV10": 10.7, "rev-vdW-DF2": 10.6, "RPBE": 10.2}, "spread_in_decades": 0.1}, {"celsius": 600, "log10_per_second": {"r²SCAN+rVV10": 11.3, "rev-vdW-DF2": 11.3, "RPBE": 11.0}, "spread_in_decades": 0.0}]}]}, "notes": ["A separate search found no form of the adsorbed product that lies more than 0.05 eV below the path's end in r²SCAN+rVV10."], "states": {"about": "All of these are r²SCAN+rVV10's, unless a key names another method. An atom's number is its place in the cell, and a bonded neighbour is any atom within about 1.3 times the sum of the covalent radii, which at a saddle can be a mere contact. Energies count from the surface before the step, with any arriving gas far away. An imaginary wavenumber is from DFT's curvature along a direction that the optimiser's model gave, so its size is a lower limit. Where a molecule has no bound empty level, its LUMO is a state of its box. A d band's centre is taken from 10 eV below the Fermi level to 5 eV above. The dipole is the whole cell's, and is positive where its positive end is on top.", "in_order": [{"state": "the surface before the step", "is": "a minimum", "energy_eV": 0.0, "lengths_Å": {"W65–F70": 4.13, "W60–F70": 4.4}, "bonded_neighbours_Å": {"W60": "10 W at 2.64 to 3.15", "W65": "O66 1.85, F67 1.86, F68 2.00, F69 2.01, W50 2.55, W61 2.86, W62 3.04, W49 3.05", "F70": "W57 2.10, W58 2.13"}, "bader_charges_e": {"W60": -0.03, "W65": 1.83, "F70": -0.72}, "work_function_eV": 5.25, "d_band_centres_from_the_fermi_level_eV": {"W60": -0.21, "W65": -0.62}, "dipole_e_Å": -0.11}, {"state": "the path's start", "is": "a minimum", "energy_eV": 0.21, "lengths_Å": {"W65–F70": 3.84, "W60–F70": 2.11}, "other_bonds_since_the_reactants": "W49–O66, W50–F67 and W64–F70 formed, and W49–F68, W57–F70, W58–F70 and W61–O66 parted"}, {"state": "the saddle", "is": "a saddle", "energy_eV": 1.03, "lengths_Å": {"W65–F70": 2.07, "W60–F70": 3.35}, "angles_deg": {"W60–F70–W65": 136}, "imaginary_wavenumber_per_cm": 66, "bonded_neighbours_Å": {"W60": "10 W at 2.61 to 3.11", "W65": "O66 1.82, F68 1.88, F67 2.01, F70 2.07, F69 2.18, W61 2.58, W50 2.84, W49 2.93, W62 3.07", "F70": "W65 2.07, W61 2.19"}, "bader_charges_e": {"W60": -0.03, "W65": 2.08, "F70": -0.71}, "work_function_eV": 5.5, "dipole_e_Å": -0.27, "other_bonds_since_the_reactants": "W49–O66, W50–F67 and W61–F70 formed, and W49–F68, W57–F70, W58–F70 and W61–O66 parted"}, {"state": "the path's end", "is": "a minimum", "energy_eV": 0.87, "lengths_Å": {"W65–F70": 1.98, "W60–F70": 3.59}, "bonded_neighbours_Å": {"W60": "10 W at 2.63 to 3.11", "W65": "O66 1.81, F68 1.90, F70 1.98, F67 1.98, F69 2.16, W61 2.70, W50 2.70, W49 2.86, W62 3.07", "F70": "W65 1.98, W61 2.19"}, "bader_charges_e": {"W60": -0.03, "W65": 2.19, "F70": -0.69}, "work_function_eV": 5.75, "dipole_e_Å": -0.42, "other_bonds_since_the_reactants": "W49–O66, W50–F67 and W61–F70 formed, and W49–F68, W57–F70, W58–F70 and W61–O66 parted"}, {"state": "the surface after the step", "is": "a minimum", "bonded_neighbours_Å": {"W60": "10 W at 2.68 to 3.16"}, "bader_charges_e": {"W60": -0.06}, "work_function_eV": 4.99, "dipole_e_Å": 0.06}, {"state": "the leaving gas", "is": "a molecule of WOF₄", "lengths_Å": {"W65–F70": 1.85}, "bonded_neighbours_Å": {"W65": "O66 1.68, F69 1.85, F68 1.85, F70 1.85, F67 1.85", "F70": "W65 1.85"}, "bader_charges_e": {"W65": 3.23, "F70": -0.61}, "homo_lumo_gap_eV": {"r²SCAN+rVV10": 5.48}}]}, "structures": {"about": "Positions in Å of the reacting groups and the atoms that hold them, with the vacuum along +z. The minima and saddles are r²SCAN+rVV10's. The slab is periodic in its plane, so two bonded atoms may be printed a cell apart.", "the path's start": "W49 3.67 5.14 12.88; W50 2.79 7.82 12.67; W60 -0.93 2.61 12.68; W61 0.91 5.19 12.56; W62 -0.03 7.75 12.78; W64 1.83 2.53 12.68; W65 1.67 6.07 14.79; O66 3.34 5.31 14.85; F67 2.71 7.81 14.75; F68 0.67 4.98 15.89; F69 0.26 7.55 14.94; F70 0.42 2.48 14.29", "the saddle": "W49 3.67 5.18 12.80; W50 2.79 7.83 12.70; W60 -0.94 2.56 12.58; W61 0.84 5.10 12.66; W62 0.03 7.72 12.80; W64 1.84 2.54 12.64; W65 1.78 6.20 14.80; O66 3.41 5.39 14.77; F67 2.83 7.92 14.85; F68 0.96 6.05 16.49; F69 0.26 7.76 14.83; F70 1.03 4.27 14.69", "the path's end": "W49 3.65 5.16 12.82; W50 2.80 7.83 12.68; W60 -0.93 2.56 12.60; W61 0.85 5.08 12.68; W62 0.03 7.72 12.78; W64 1.83 2.53 12.61; W65 1.94 6.37 14.77; O66 3.42 5.33 14.82; F67 2.89 8.11 14.85; F68 1.69 6.54 16.65; F69 0.18 7.62 14.83; F70 0.62 4.89 14.85"}, "run_times": ["search for an adatom's site with the learned potential PET-MAD and D3(BJ), 2 runs (70 atoms): 527 to 727 s each on 16 vCPUs (AMD EPYC).", "r²SCAN+rVV10 relaxation, with the learned potential PET-MAD choosing the steps, 10 runs (64 to 70 atoms): 121 to 855 s each on 16 vCPUs (AMD EPYC, AMD EPYC 9755, Intel Xeon).", "r²SCAN+rVV10 single point, with a search for lower electronic states, 12 runs (64 to 70 atoms): 460 to 1,376 s each on 16 vCPUs (AMD EPYC, AMD EPYC 9755, Intel Xeon).", "r²SCAN+rVV10 relaxations of a molecule in the DFT code, from several shapes and spins (6 atoms): 138 s on 8 vCPUs (AMD EPYC).", "search for the step's paths with the learned potential PET-MAD and D3(BJ) (70 atoms): 1,930 s on 16 vCPUs (AMD EPYC).", "starts for a second search with the learned potential PET-MAD and D3(BJ) (70 atoms): 231 s on 8 vCPUs (Intel Xeon).", "searches for saddles and their ends with a learned potential, and not DFT, 6 runs (70 atoms): 58 to 247 s each on one shared H100.", "single points on a second search's paths with the learned potential PET-MAD and D3(BJ) (70 atoms): 105 s on 4 vCPUs (AMD EPYC).", "r²SCAN+rVV10 search for saddles and their ends in the DFT code, with the learned potential PET-MAD choosing the steps, 2 runs (70 atoms): 1,707 to 4,220 s each on 16 vCPUs (AMD EPYC).", "r²SCAN+rVV10 relaxation of a molecule in the DFT code, with the learned potential PET-MAD choosing the steps, 2 runs (6 atoms): 21 to 38 s each on 8 vCPUs (AMD EPYC, Intel Xeon).", "r²SCAN+rVV10 single point of a molecule in the DFT code, with a search for lower electronic states, 2 runs (6 atoms): 50 to 53 s each on 8 vCPUs (Intel Xeon).", "rev-vdW-DF2 single point of a molecule in the DFT code, with a search for lower electronic states (6 atoms): 24 s on 8 vCPUs (AMD EPYC).", "RPBE single point of a molecule in the DFT code, with a search for lower electronic states (6 atoms): 15 s on 8 vCPUs (Intel Xeon).", "rev-vdW-DF2 single point, with a search for lower electronic states, 2 runs (70 atoms): 298 to 445 s each on 16 vCPUs (AMD EPYC, Intel Xeon 6975P-C).", "RPBE single point, with a search for lower electronic states, 2 runs (70 atoms): 398 to 418 s each on 16 vCPUs (Intel Xeon, Intel Xeon 6975P-C).", "rev-vdW-DF2 single points on 3 structures in the DFT code, with a search for lower electronic states (70 atoms): 1,609 s on 16 vCPUs (AMD EPYC).", "RPBE single points on 3 structures in the DFT code, with a search for lower electronic states (70 atoms): 1,706 s on 16 vCPUs (AMD EPYC).", "r²SCAN+rVV10 force constants by finite differences in the DFT code, 4 runs (64 to 70 atoms): 699 to 3,978 s each on 16 vCPUs (AMD EPYC, AMD EPYC 9755, Intel Xeon).", "r²SCAN+rVV10 force constants by finite differences in the DFT code (6 atoms): 161 s on 8 vCPUs (Intel Xeon).", "search for paths from an adatom's other sides with the learned potential PET-MAD and D3(BJ) (70 atoms): 1,023 s on 16 vCPUs (Intel Xeon).", "relaxations with a learned potential, and not DFT (70 atoms): 1 s on one shared H100.", "r²SCAN+rVV10 rough relaxation of a proposed saddle across its mode in the DFT code, with the learned potential PET-MAD choosing the steps, 5 runs (70 atoms): 183 to 410 s each on 16 vCPUs (AMD EPYC 9755).", "r²SCAN+rVV10 rough relaxation of a proposed minimum in the DFT code, with the learned potential PET-MAD choosing the steps, 4 runs (70 atoms): 298 to 474 s each on 16 vCPUs (AMD EPYC 9755)."]}